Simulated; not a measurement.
{"fragment": "O", "formula": "O", "covered_by": "CO*, 9 in the cell, or 5.7 a nm²", "face": "Rh(111)", "about": "Part of a network of reactions for the thermal atomic layer deposition of Rh on itself. The slab was cut from the crystal at rev-vdW-DF2's lattice (a = 3.811 Å), and is 6.6 Å thick, with its lowest 50% of atoms held. In rev-vdW-DF2's tests of this slab with Cl, CO and an adatom, a finer k-mesh than the energies' moved an energy of adsorption by up to 0.01 eV (0.6%), a wider cell (where the site was the same) by 0.04 eV (2.1%), and more held layers by 0.06 eV (3.0%), where the percentages are of those energies' mean size. The clean slab has no moment in rev-vdW-DF2, but r²SCAN+rVV10 has a magnetic state that is 3 meV an atom lower, which isn't used.", "method": "Plane-wave PAW DFT in our DFT code. rev-vdW-DF2 made the structures and vibrations, from starts that learned potentials proposed, and r²SCAN+rVV10, optB88-vdW and RPBE are single points on those structures. optB88-vdW is close kin to rev-vdW-DF2, so their agreement shows little. RPBE has no dispersion, so it binds large fragments too weakly, to the slab and to each other. A star marks what is adsorbed. Energies are electronic, with no zero-point energy unless they say so. PET-MAD ran with D3 dispersion. The slab is Rh100, with its lowest 50 atoms held, in a cell of 1.57 nm² by 22.5 Å, with a dipole correction. Its k-mesh is 2×2 shifted for structures and 3×3 for energies, which are extrapolated from a Gaussian smearing of 0.2 eV. Each energy had a search for lower electronic states. rev-vdW-DF2's also tested for a magnet, and the other methods have spin only where it found one. In a bond or a structure the slab's atoms are marked (s) and the layer's (l), and z is from the slab's highest atom under the layer alone. Atoms count as bonded within 1.22 times the sum of their covalent radii plus 0.1 Å, and hollows of different stacking aren't told apart. Wavenumbers are with the slab held still, so by the reduced mass the stretch of a bond to one of its atoms is too low, by up to about half where that atom is much the lighter. The layer is held still too, so the stretch of a heavy atom's bond to one of its light atoms can be several times too low. The layer's copies are spectators, and whatever the equation names is added to them. Every structure has that same count, which stay whole on the slab but are arranged anew, and its energy is taken against the layer alone, as its own search arranged it, which needn't be the lowest way. What is added can squeeze the spectators into the rest of a small cell, which can cost more than on a wide face at this coverage. Only a metal atom that is added, bare or in a complex, may bond to spectators, and not if one of its ligands is their like. Any other bond to one counts as another species, and so as another step. Whether such a layer would form, or last at a process's temperature, isn't tested here.", "the_layer_alone_in_rev-vdW-DF2": {"copies_by_their_bonds": {"C to 3 Rh": 9}}, "known_errors": ["Against 9 binding energies of H, O and small molecules on Ru, Rh and Ir, derived from measurements, the mean absolute error was 0.33 eV (29% of the mean size) in rev-vdW-DF2, 0.49 (43%) in r²SCAN+rVV10, 0.33 (29%) in optB88-vdW and 0.29 (25%) in RPBE. In rev-vdW-DF2, all of them were too strong. RPBE's error is mostly that of NH₃ and two alkanes, which it binds too weakly or not at all. In rev-vdW-DF2, 7 differences between them of over 0.2 eV (0.61 on average) were 25% off, and 100% had the right sign. So rev-vdW-DF2 missed our pass mark (0.2 eV and 25%, with differences under 50% off and 85% right in sign). Trends between faces are barely tested. No measured case had a halogen, a precursor or a large ligand, or was on Mo or a compound.", "That check is of clean faces. Among spectators only two values were checked, water's binding among O on Ru and CO's barrier to burning among O on Rh (with 0.44 of a layer, against the measured 0.5), and the mean absolute error was 0.18 eV (20% of the mean size) in rev-vdW-DF2, 0.33 (37%) in r²SCAN+rVV10, 0.18 (21%) in optB88-vdW and 0.27 (30%) in RPBE. These are too few for a pass.", "A lower arrangement may exist. A fragment that is no step's reactant has seldom had such a start.", "Of 161 random states and tops on covered faces, a search twice as long from another seed found one lower by over 0.1 eV for 29 (18%), by 1.12 eV at most, and only a higher one for 25. It found one for 1 of the 2 that had none.", "In 14 random cases with no spin in the narrower cells, VASP's r²SCAN+rVV10 gave the saddles' heights over their two ends within 0.008 eV of this program's on average (1.0% of their mean size), and 0.04 eV at worst."], "search": "The learned potential PET-MAD relaxed 56 starts, and then 32 changes to the lowest. Another learned potential relaxed the lowest again. DFT relaxed 4 of the proposed structures.", "reaction": "H2O(g) → O* + H2(g)", "its_energy_eV": {"covered": {"rev-vdW-DF2": 0.42, "r²SCAN+rVV10": 0.39, "optB88-vdW": 0.35, "RPBE": 0.87, "range": "0.52 eV, 102% of their mean size (0.07 eV without RPBE)", "signs": "agree"}, "clean": {"rev-vdW-DF2": 0.21, "r²SCAN+rVV10": 0.17, "optB88-vdW": 0.16, "RPBE": 0.61}}, "rise_from_the_clean_face_eV": {"rev-vdW-DF2": 0.21, "r²SCAN+rVV10": 0.23, "optB88-vdW": 0.2, "RPBE": 0.26, "range": "0.06 eV, 27% of their mean size (0.03 eV without RPBE)", "signs": "agree"}, "in_rev-vdW-DF2": {"bonded": "O to 3 Rh", "bonded_on_the_clean_face": "O to 3 Rh", "bonds_to_the_slab_Å": {"O1–Rh(s)": [1.98, 1.98, 1.99]}, "bader_charge_e": -0.71, "work_function_eV": {"the_layer_alone": 6.86, "with_it": 6.88}, "wavenumbers_cm-1": "341 350 484", "to_the_nearest_spectators_Å": ["O1–C(l) 4.65", "O1–C(l) 4.65", "O1–C(l) 4.65"], "structure_Å": "O1 0.00 0.00 1.13; Rh(s) -1.36 -0.77 -0.09; Rh(s) 1.35 -0.78 -0.08; Rh(s) -0.01 1.57 -0.09; C(l) -4.02 -2.32 1.34; C(l) 4.02 -2.32 1.34; C(l) 0.00 4.65 1.34"}, "notes": ["Some of the clean face's values are from a cell of another width."], "run_times": ["a search for a fragment's layers with the learned potential PET-MAD (162 atoms): 3,281 s on 16 vCPUs (AMD EPYC).", "anneals by molecular dynamics, and relaxations with a learned potential, and not DFT (118 atoms): 119 s on one shared H100.", "relaxations with a learned potential, and not DFT, 2 runs (118 to 119 atoms): 2 to 3 s each on one shared H100.", "rev-vdW-DF2 relaxation of a slab in our DFT code, 8 runs (118 to 119 atoms): 115 to 1,410 s each on 16 vCPUs (AMD EPYC, Intel Xeon).", "rev-vdW-DF2 single point on a slab in our DFT code, with a search for lower electronic states, 3 runs (118 to 119 atoms): 151 to 3,314 s each on 16 vCPUs (AMD EPYC, Intel Xeon).", "a search for a fragment's poses with the learned potential PET-MAD (101 atoms): 51 s on 16 vCPUs (AMD EPYC).", "a search for a fragment's poses among spectators with the learned potential PET-MAD (119 atoms): 248 s on 16 vCPUs (AMD EPYC).", "a run of our DFT code that needed more memory (118 atoms): 938 s on 16 vCPUs (AMD EPYC).", "rev-vdW-DF2 single point on a slab in our DFT code, with a search for lower electronic states (118 atoms): 984 s on 32 vCPUs (Intel Xeon).", "r²SCAN+rVV10 single point on a slab in our DFT code, with a search for lower electronic states, 2 runs (118 to 119 atoms): 1,072 to 1,158 s each on 16 vCPUs (Intel Xeon).", "optB88-vdW single point on a slab in our DFT code, with a search for lower electronic states, 2 runs (118 to 119 atoms): 86 to 135 s each on 16 vCPUs (AMD EPYC, Intel Xeon).", "RPBE single point on a slab in our DFT code, with a search for lower electronic states, 2 runs (118 to 119 atoms): 163 to 252 s each on 16 vCPUs (Intel Xeon).", "rev-vdW-DF2 force constants of an adsorbate by finite differences in our DFT code (119 atoms): 576 s on 16 vCPUs (Intel Xeon)."]}